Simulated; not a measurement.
{"formula": "BaSn3O4", "space_group": "P-62c", "property": "effective masses", "method": {"name": "r²SCAN without spin–orbit coupling or phonons, as the bare bands' conductivity masses, averaged over each edge's carriers at 300 K", "program": "The DFT code and BoltzTraP2 26.3.1", "known_error": "In our tests against HSE06 with spin–orbit coupling, r²SCAN's mean masses were 8% off for the electrons of 12 semiconductors and 13% off for the holes of nine, which were mostly too light."}, "notes": ["A carrier's mass is the harmonic mean over directions.", "The distance to the next band is the least at one k-point, among the states within 0.1 eV of the edge.", "The remaining notes are on the crystal's structure and ground state.", "The gap in r²SCAN is typically 20 to 30% too narrow, by our tests."], "values": {"electron_mass_mₑ": 0.64, "electron_masses_by_direction_mₑ": {"in the ab plane": 0.53, "along c": 1.1}, "electron_density_of_states_mass_mₑ": 0.63, "effective_density_of_conduction_states_at_300_K_per_cm3": 1.3e+19, "conduction_bottom_at": "Γ", "distance_to_the_next_conduction_band_eV": 0.09, "hole_mass_mₑ": 1.1, "hole_masses_by_direction_mₑ": {"in the ab plane": 1.1, "along c": 1.2}, "hole_density_of_states_mass_mₑ": 1.8, "effective_density_of_valence_states_at_300_K_per_cm3": 6.1e+19, "valence_top_at": "Γ", "distance_to_the_next_valence_band_eV": 0.0}, "structure": {"cell": {"a": 7.708, "c": 6.069}, "sites": [["Ba", "2c", "1/3", "2/3", 0.25], ["Sn", "6h", 0.3465, 0.1619, 0.25], ["O", "2d", "2/3", "1/3", 0.25], ["O", "6g", 0.3834, 0, 0]], "relaxed_in": "r²SCAN", "starting_structure": "a calculated one, made by putting other elements into a structure from the Materials Project or the Crystallography Open Database and relaxing it with the learned potential PET-OMat"}, "ground_state": {"method": "r²SCAN", "program": "dft", "energy_above_hull_meV_per_atom": 33, "magnetic_order": "none"}, "notes_on_the_results": {"notes": ["Two bands meet at the valence top."]}, "run_times": {"this_property": ["r²SCAN single point with band energies (16 atoms, 36 k-points, bands at 24 k-points): 16 s on 4 vCPUs (AMD EPYC).", "r²SCAN single point with band energies, 4 runs (16 atoms, 36 k-points): from 18 s (bands at 120 k-points) to 83 s (bands at 320 k-points) on 16 vCPUs, summing to 2.6 min.", "BoltzTraP2, band interpolation and Boltzmann transport (16 atoms, 4 bands, 199 irreducible k-points): 4 s on 4 vCPUs (AMD EPYC).", "Together these used 43 vCPU-minutes."]}}